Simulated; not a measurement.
{"formula": "MgZrCr", "space_group": "P4/nmm", "property": "magnetic ground state among collinear orders", "method": {"name": "r²SCAN", "program": "dft", "known_error": "On metals of V to Ni other than oxides and halides in our tests, it told rightly whether a magnet has a net moment or is an antiferromagnet in 82 of 96, made strong magnets' net moments 14% too large on average, and gave moments to 13 of 22 that have no magnetic order. Its competing phases and elements may have used any of our builds. Put on one zero, their energies agreed within 0.13 meV per atom in nine of ten, but about one magnetic run in fifty ended in another state."}, "notes": ["The moments are spins alone, and a site's is that within a sphere whose radius is about 0.4 of its atom's shortest bond.", "r²SCAN puts the magnetic metals Cr, Fe and Co too low in energy beside many of their compounds, so one that has been made can seem unstable, most of all where that element is among its competing phases.", "Plain r²SCAN's moments in the antiferromagnetic metals that we tested were about right where the measured ones are large, but 1 to 2 μB too high where those are about 2 μB or less. Plain r²SCAN also gives moments, small or large, to many metals that have no magnetic order.", "r²SCAN's large moments on Cr made several metals' volumes over 5% too large in our tests."], "caution": "Some of these results are doubtful; see the notes after them.", "structure": {"origin_choice": 2, "cell": {"a": 3.035, "c": 12.827}, "sites": [["Mg", "2c", 0.25, 0.25, 0.096], ["Zr", "2c", 0.25, 0.25, 0.7039], ["Cr", "2c", 0.25, 0.25, 0.4471]], "relaxed_in": "r²SCAN", "starting_structure": "a calculated one from the Alexandria database"}, "values": {"magnetic_order": "antiferromagnetic", "kind_of_order_is_decided_in_this_method": true, "net_moment_μB_per_formula_unit": 0.0, "site_moments_μB": {"Zr": [0.47, -0.47], "Cr": [2.54, -2.54]}, "list_of_orders": [{"order": "the ground state's order (spins opposed in all of the Cr–Cr pairs at 2.54 Å, none at 3.04 Å and none at 11.67 Å)", "energy_meV_per_magnetic_atom": -453}, {"order": "spins opposed in all of the Cr–Cr pairs at 2.54 Å, none at 3.04 Å and all at 11.67 Å", "energy_meV_per_magnetic_atom": -442}, {"order": "spins opposed in half of the Cr–Cr pairs at 2.54 Å, half at 3.04 Å and half at 11.67 Å", "energy_meV_per_magnetic_atom": -47}, {"order": "spins opposed in half of the Cr–Cr pairs at 2.54 Å, all at 3.04 Å and half at 11.67 Å", "energy_meV_per_magnetic_atom": -8.2}, {"order": "no moments", "energy_meV_per_magnetic_atom": 0}]}, "ground_state": {"method": "r²SCAN", "program": "dft", "energy_above_hull_meV_per_atom": 76}, "notes_on_the_results": {"notes": ["By their coarse meshes of k-points, the list's energies can be several meV off.", "Spins are opposed in all of the Cr–Cr pairs at 2.54 Å and in none at 3.04 Å. The spins form (001) layers 1.4 to 11.5 Å apart, two up and two down.", "This is the lowest state found from 21 collinear starts. The list's distances and energies, per Cr, are from rougher runs with fewer k-points, on one structure close to the final one. With the two compared states relaxed and with the full k-points, this state lies 290 meV per Cr below the state without moments."]}}